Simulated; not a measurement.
{"formula": "VRu3Ga2", "space_group": "P4/mmm", "property": "relaxed structure and formation energy", "method": {"name": "r²SCAN", "program": "dft", "known_error": "On alloys and other crystals with few anions or none in our tests, it missed measured formation enthalpies by 0.05 eV per atom and volumes by 1.5% on average. Its competing phases and elements may have used any of our builds. Put on one zero, their energies agreed within 0.13 meV per atom in nine of ten, but about one magnetic run in fifty ended in another state."}, "notes": ["A learned potential took the relaxation's first steps, and DFT finished it. No distortion of lower symmetry was looked for, except any that an order of spins or orbitals brings, so the crystal may be unstable against one.", "The hull is built from a list of measured and predicted phases of these elements, in the same method. Most of those were relaxed by a learned potential and then loosely by DFT, which in a few left the potential's cell as it was.", "In our tests the cohesive energies of 22 transition metals missed by 0.4 eV per atom on average, and a compound carries its elements' errors in proportion.", "The states at the Fermi level are averaged over about 0.1 eV.", "A label such as Ru1 counts that element's sites, in the structure's order.", "The formation energy is relative to bcc V, hcp Ru and α-Ga.", "Our list of phases has no other structure of this formula, so none was compared."], "structure": {"cell": {"a": 3.005, "c": 8.922}, "sites": [["V", "1a", 0, 0, 0], ["Ru", "1d", 0.5, 0.5, 0.5], ["Ru", "2h", 0.5, 0.5, 0.1613], ["Ga", "2g", 0, 0, 0.336]], "relaxed_in": "r²SCAN", "before_relaxation": {"source": "a calculated one from the Alexandria database", "space_group": "P4/mmm", "cell": {"a": 3.035, "c": 8.991}, "sites": [["V", "1a", 0, 0, 0], ["Ru", "1d", 0.5, 0.5, 0.5], ["Ru", "2h", 0.5, 0.5, 0.1611], ["Ga", "2g", 0, 0, 0.3358]]}}, "values": {"formation_energy_eV_per_atom": -0.439, "energy_above_hull_meV_per_atom": 46, "cohesive_energy_eV_per_atom": 5.31, "band_gap_eV": 0.0, "states_at_fermi_level_per_eV_per_atom": 0.39, "unenhanced_sommerfeld_coefficient_mJ_per_K2_per_mol_of_atoms": 0.91, "density_g_per_cm3": 10.18, "volume_Å3_per_atom": 13.42, "magnetic_order": "none", "dimensions_of_bonding": 3, "is_polar": false, "nearest_neighbours_Å": {"V–Ru": 2.57, "Ru–Ga": 2.58}, "neighbours": {"V": "8 Ru at 2.57 Å, 2 Ga at 3.00 Å and 4 V at 3.00 Å", "Ru1": "8 Ga at 2.58 Å and 6 Ru (4 at 3.00 and 2 at 3.02 Å)", "Ru2": "4 V at 2.57 Å, 4 Ga at 2.64 Å and 6 Ru (1 at 2.88, 4 at 3.00 and 1 at 3.02 Å)", "Ga": "8 Ru (4 at 2.58 and 4 at 2.64 Å), 5 Ga (1 at 2.93 and 4 at 3.00 Å) and 1 V at 3.00 Å"}, "lowest_mixture_of_other_formulas": [{"formula": "Ru2VGa", "space_group": "Fm-3m", "share_of_atoms": 0.5, "formation_energy_eV_per_atom": -0.554, "structure_is_from": "the Materials Project"}, {"formula": "VRu6Ga5", "space_group": "Immm", "share_of_atoms": 0.5, "formation_energy_eV_per_atom": -0.415, "structure_is_from": "Alexandria"}], "energy_above_that_mixture_meV_per_atom": 46}, "notes_on_the_results": {"notes": ["No lower state came from starting with parallel or opposed spins."]}, "run_times": {"relaxation_and_ground_state": ["The learned potential PET-OMat, first guess at the structure, which DFT may not use (6 atoms): 10 s on 4 vCPUs (AMD EPYC).", "r²SCAN single point, 12 runs: from 5 s (6 atoms, 800 k-points, light settings) to 17 s (12 atoms, 324 k-points, spin-polarised, light settings) on 4 vCPUs (AMD EPYC), summing to 1.8 min.", "r²SCAN single point (12 atoms, 400 k-points, spin-polarised, light settings): 10 s on 16 vCPUs (AMD EPYC).", "r²SCAN relaxation (6 atoms, 432 k-points, 6 steps): 9 s on 4 vCPUs (AMD EPYC).", "r²SCAN single point with band energies (6 atoms, 486 k-points, bands at 247 k-points): 14 s on 4 vCPUs (AMD EPYC).", "Together these used 12 vCPU-minutes."]}}